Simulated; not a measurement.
{"material": "amorphous SiO₂/largely crystalline HfO₂ with an oxide layer of 75% Sm and 25% Ga", "family": "dipole layers between amorphous silica and largely crystalline hafnia", "design": {"dopant": "Sm", "codopant": "Ga", "share": 25}, "added_cations_1e14_per_cm2": {"Ga": 1.81, "Sm": 5.44}, "method": "Learned potentials made this structure. NEP89 quenched the two films, and PET-MAD relaxed them, and then, with every mass set to 25 u, melted the middle of the stack at 5000 K, held it at 3200 K for 4.5 ps, cooled it to 1400 K in 9 ps and then to 100 K, and relaxed it. r²SCAN in our DFT code at 500 eV (PAW, Γ point, dipole correction) then relaxed it for up to 12 steps, towards 0.12 eV/Å. Atoms tagged 0 stayed where the potentials put them, and those tagged 2 moved as one body. The undoped stacks' and crystalline oxides' values were calculated beforehand in our DFT code, with the same PAW files. A threshold shift is the vacuum step of a blank, which is the same stack with a layer of HfO₂, less this stack's. The learned potential is poor for open 4f shells, so it melted Y in place of Sm, and only the DFT relaxation tells the two apart. There Sm is trivalent, with its 4f electrons held in the core, so their levels are left out of the gap.", "check_against_measurements": "This method missed its check: for six elements, differences between mean shifts were 0.32 V off, where 0.25 was allowed and predicting no change gives 0.44. That supports a large change's direction, and not its size. The other quantities are unchecked. No measured shift was compared for Ga. No measured shift was compared for Sm.", "limits": "There is no silicon channel, gate metal or fixed charge, and the layer was put at the interface by hand. The potentials have no explicit long-range electrostatics. PET-MAD's energies favour large dipoles more than r²SCAN's do, so it probably exaggerates differences between layers. The slab's free faces can set its gap. The melt's height is fixed by an assumed volume for each oxide, which the added thickness mostly repeats.", "note": "This is one small glass. Its step scatters from glass to glass by 0.6 to 1.2 V, depending on the layer, so only the mean of many is a prediction. A state's shares are as our DFT code divides it among the atoms, and another division would give other shares.", "caution": "Some of these results are doubtful; see the notes after them.", "zero_of_the_shifts": "The blank only adds HfO₂ to HfO₂, which should shift nothing, yet its vacuum step lies 0.26 ± 0.05 V from that of the stack with no layer, for an unknown cause. So the zero of these shifts is unsure by about that much, and those from the blank were mostly more negative than the measured ones.", "threshold_shift_of_all_cells_V": {"mean": -0.354, "standard_error": 0.072, "cells": 126, "mean_from_the_stack_with_no_layer": -0.102}, "r2SCAN": {"vacuum_step_hafnia_less_silica_eV": -0.656, "slab_gap_eV": 4.376, "highest_filled_state_shares": {"O": 0.96, "Si": 0.0, "Hf": 0.04, "Ga": 0.0, "Sm": 0.0}, "lowest_empty_state_shares": {"O": 0.58, "Si": 0.06, "Hf": 0.22, "Ga": 0.07, "Sm": 0.07}, "threshold_shift_V": -0.634, "largest_force_left_eV_per_angstrom": 0.109, "dopants": {"Ga": {"effective_coordination_number": 4.89, "oxygen_bond_angstrom": 1.92, "share_of_its_oxygens_on_Si": 0.5, "share_of_its_oxygens_on_Hf": 0.5}, "Sm": {"effective_coordination_number": 6.13, "oxygen_bond_angstrom": 2.392, "share_of_its_oxygens_on_Si": 0.48, "share_of_its_oxygens_on_Hf": 0.56}}, "Si_O_Si_bridges": 41, "oxygens_on_one_Si": 14, "O_O_bonds": 0}, "structure_from_the_learned_potentials": {"cell_angstrom": [10.5, 10.5, 29.0], "elements": "O Si O Si O O O Si Si Si Si O O O O O O O Si O O O O O O O O Si Si O O O Si Si Si Si O O O O O Si O Si Si O O Si O O O Si Si Si O O Si O O O O O O O O O O Si Si O O Si O O O Hf Hf O O O O Hf Hf O O Hf O O O Hf Hf O Hf O O O O O O Hf Hf Hf O Hf Hf O O O O O O O O O Hf Hf Hf O O O O Hf Hf O O O Hf O O Hf O Hf Hf O Hf O O O O Hf O O O O O O Ga O Ga O Sm O O Sm O Sm O O O O Sm Sm O Sm", "tags": "00011100100010000111001100100010110000110000111000011111110011111011111012211122112222122111112111222211121111111112222122222211112121212212222211111111111111111111", "positions_angstrom": [[5.39, 8.342, 5.722], [2.246, 3.444, 5.806], [2.34, 6.485, 7.79], [3.575, 8.833, 10.879], [9.094, 5.276, 10.528], [6.158, 9.801, 12.417], [1.194, 2.421, 5.089], [0.856, 8.887, 6.305], [7.577, 4.932, 9.924], [4.861, 2.137, 6.421], [2.404, 6.354, 6.161], [0.125, 1.775, 7.414], [9.673, 9.584, 10.142], [1.341, 10.381, 5.867], [5.27, 7.155, 8.038], [6.27, 3.005, 6.433], [5.158, 4.375, 8.281], [2.907, 4.005, 9.65], [1.947, 1.043, 10.951], [6.691, 7.073, 13.308], [3.773, 2.955, 5.514], [7.704, 4.504, 8.317], [8.712, 10.318, 12.476], [3.475, 4.693, 12.312], [3.962, 6.274, 5.793], [1.108, 8.76, 7.902], [2.423, 7.946, 10.115], [6.443, 4.4, 7.286], [5.823, 9.786, 6.336], [7.312, 9.922, 5.747], [7.41, 0.402, 10.302], [1.628, 7.661, 5.566], [6.243, 5.742, 14.156], [7.096, 3.395, 12.402], [0.986, 2.712, 8.394], [5.941, 8.342, 8.894], [6.418, 5.698, 6.294], [5.719, 9.681, 7.965], [3.081, 10.386, 10.85], [10.436, 8.311, 12.18], [4.353, 1.982, 7.972], [0.433, 1.247, 5.91], [5.031, 0.62, 5.863], [8.786, 10.09, 6.3], [10.06, 9.798, 11.71], [4.994, 8.601, 10.177], [3.69, 8.224, 12.417], [1.553, 7.498, 8.804], [9.752, 8.802, 6.037], [9.444, 0.815, 5.448], [1.853, 4.984, 5.471], [3.317, 3.584, 11.208], [0.161, 5.118, 10.113], [2.528, 1.292, 15.129], [0.683, 0.452, 11.763], [2.386, 2.358, 11.837], [7.241, 0.36, 11.946], [4.66, 2.8, 10.566], [0.121, 3.906, 9.041], [8.699, 10.322, 7.915], [7.511, 8.435, 9.298], [6.868, 6.228, 10.492], [5.993, 4.429, 13.153], [0.381, 6.58, 9.418], [1.553, 1.635, 9.495], [2.088, 3.343, 7.405], [0.911, 4.979, 11.521], [8.288, 9.877, 9.382], [4.276, 3.244, 9.023], [7.2, 3.616, 10.807], [6.83, 1.802, 12.575], [5.295, 6.881, 6.436], [5.296, 8.969, 15.106], [7.772, 0.509, 23.907], [7.443, 9.259, 22.094], [2.07, 7.212, 18.556], [9.324, 1.652, 16.732], [5.61, 4.008, 19.79], [10.212, 0.514, 23.856], [4.915, 9.266, 21.898], [0.6, 2.111, 17.698], [6.004, 3.898, 17.147], [1.081, 4.009, 22.383], [2.52, 4.008, 23.909], [4.962, 7.514, 23.856], [8.917, 5.759, 23.483], [3.796, 0.175, 19.362], [7.771, 4.009, 23.911], [2.194, 2.259, 22.095], [4.81, 2.052, 19.719], [5.291, 9.249, 19.703], [4.821, 6.188, 14.844], [4.862, 5.936, 19.682], [2.783, 0.583, 16.648], [2.521, 0.508, 23.909], [9.871, 6.128, 13.53], [8.677, 9.203, 19.033], [8.756, 7.534, 16.261], [7.444, 2.261, 22.096], [3.666, 5.759, 23.484], [3.667, 9.258, 23.482], [6.331, 4.011, 22.384], [7.176, 5.294, 15.398], [4.881, 7.553, 16.524], [8.13, 9.137, 17.172], [2.193, 9.259, 22.094], [9.883, 4.44, 15.644], [6.16, 7.472, 20.283], [5.589, 5.982, 17.749], [3.004, 7.993, 16.749], [10.005, 10.099, 16.603], [2.963, 5.452, 19.014], [6.235, 2.888, 15.394], [2.923, 2.624, 19.07], [2.021, 0.908, 18.631], [1.08, 0.509, 22.383], [8.917, 2.26, 23.484], [10.212, 4.015, 23.853], [10.166, 2.266, 21.899], [8.039, 3.202, 17.197], [7.772, 7.509, 23.908], [1.081, 7.51, 22.381], [8.917, 9.259, 23.483], [2.521, 7.508, 23.907], [10.165, 9.268, 21.897], [10.165, 5.768, 21.897], [10.426, 9.245, 19.851], [6.012, 8.924, 17.7], [6.154, 0.533, 20.258], [10.218, 6.39, 15.569], [2.194, 5.758, 22.094], [1.347, 9.376, 16.062], [6.331, 7.509, 22.383], [0.857, 0.471, 20.226], [6.33, 0.509, 22.382], [3.866, 7.821, 19.307], [7.444, 5.758, 22.097], [10.212, 7.514, 23.854], [5.484, 2.054, 17.844], [3.666, 2.258, 23.485], [4.916, 2.265, 21.9], [4.961, 4.013, 23.856], [4.962, 0.511, 23.855], [4.915, 5.768, 21.899], [3.99, 1.586, 14.523], [8.434, 3.818, 13.209], [5.345, 8.492, 13.326], [1.836, 2.759, 15.152], [8.144, 3.64, 15.203], [0.898, 7.538, 20.191], [1.596, 6.757, 12.892], [3.994, 4.053, 16.61], [9.402, 2.108, 14.897], [5.525, 0.839, 15.979], [1.783, 5.247, 14.409], [8.544, 6.958, 11.984], [0.975, 7.876, 14.889], [0.935, 6.108, 17.289], [1.31, 9.267, 18.259], [7.604, 0.443, 16.525], [0.222, 3.772, 13.729], [3.738, 3.994, 14.42], [1.637, 0.105, 14.512], [1.979, 4.028, 17.417]]}, "structure_after_r2SCAN": {"cell_angstrom": [10.5, 10.5, 29.0], "elements": "O Si O Si O O O Si Si Si Si O O O O O O O Si O O O O O O O O Si Si O O O Si Si Si Si O O O O O Si O Si Si O O Si O O O Si Si Si O O Si O O O O O O O O O O Si Si O O Si O O O Hf Hf O O O O Hf Hf O O Hf O O O Hf Hf O Hf O O O O O O Hf Hf Hf O Hf Hf O O O O O O O O O Hf Hf Hf O O O O Hf Hf O O O Hf O O Hf O Hf Hf O Hf O O O O Hf O O O O O O Ga O Ga O Sm O O Sm O Sm O O O O Sm Sm O Sm", "tags": "00011100100010000111001100100010110000110000111000011111110011111011111012211122112222122111112111222211121111111112222122222211112121212212222211111111111111111111", "positions_angstrom": [[5.39, 8.342, 5.722], [2.246, 3.444, 5.806], [2.34, 6.485, 7.79], [3.59, 8.825, 10.873], [9.07, 5.25, 10.51], [6.457, 9.392, 12.461], [1.194, 2.421, 5.089], [0.856, 8.887, 6.305], [7.56, 4.858, 9.928], [4.861, 2.137, 6.421], [2.404, 6.354, 6.161], [0.125, 1.775, 7.414], [9.718, 9.47, 10.137], [1.341, 10.381, 5.867], [5.27, 7.155, 8.038], [6.27, 3.005, 6.433], [5.158, 4.375, 8.281], [2.891, 4.057, 9.577], [2.003, 1.06, 10.939], [6.607, 6.776, 13.301], [3.773, 2.955, 5.514], [7.704, 4.504, 8.317], [8.815, 10.319, 12.435], [3.448, 4.809, 12.242], [3.962, 6.274, 5.793], [1.108, 8.76, 7.902], [2.455, 7.986, 10.06], [6.443, 4.4, 7.286], [5.823, 9.786, 6.336], [7.312, 9.922, 5.747], [7.416, 0.217, 10.288], [1.628, 7.661, 5.566], [6.186, 5.41, 14.09], [7.02, 3.135, 12.265], [0.986, 2.712, 8.394], [5.941, 8.342, 8.894], [6.418, 5.698, 6.294], [5.719, 9.681, 7.965], [3.133, 10.399, 10.882], [10.542, 8.276, 12.205], [4.353, 1.982, 7.972], [0.433, 1.247, 5.91], [5.031, 0.62, 5.863], [8.786, 10.09, 6.3], [10.154, 9.739, 11.704], [5.027, 8.63, 10.187], [3.705, 8.15, 12.367], [1.553, 7.498, 8.804], [9.752, 8.802, 6.037], [9.444, 0.815, 5.448], [1.853, 4.984, 5.471], [3.249, 3.698, 11.146], [0.131, 5.106, 10.101], [2.435, 0.78, 14.906], [0.704, 0.484, 11.704], [2.393, 2.412, 11.828], [7.29, 0.146, 11.926], [4.607, 2.862, 10.571], [0.121, 3.906, 9.041], [8.699, 10.322, 7.915], [7.536, 8.336, 9.221], [6.793, 6.115, 10.497], [5.926, 4.156, 13.006], [0.398, 6.58, 9.457], [1.613, 1.65, 9.48], [2.088, 3.343, 7.405], [0.93, 4.797, 11.443], [8.342, 9.763, 9.359], [4.264, 3.256, 9.01], [7.226, 3.46, 10.696], [6.664, 1.551, 12.422], [5.295, 6.881, 6.436], [5.168, 8.57, 15.054], [7.658, 0.038, 23.698], [7.33, 8.788, 21.885], [1.956, 6.774, 18.32], [9.213, 1.199, 16.543], [5.504, 3.558, 19.631], [10.098, 0.043, 23.648], [4.801, 8.795, 21.689], [0.485, 1.633, 17.5], [5.912, 3.465, 16.998], [0.967, 3.538, 22.174], [2.407, 3.537, 23.7], [4.848, 7.043, 23.647], [8.803, 5.289, 23.274], [3.691, -0.293, 19.167], [7.658, 3.538, 23.702], [2.08, 1.788, 21.886], [4.684, 1.602, 19.537], [5.2, 8.82, 19.502], [4.781, 5.785, 14.823], [4.744, 5.457, 19.474], [2.704, 0.135, 16.443], [2.408, 0.038, 23.7], [9.747, 5.826, 13.382], [8.591, 8.706, 18.875], [8.509, 7.132, 16.05], [7.33, 1.79, 21.887], [3.552, 5.288, 23.275], [3.553, 8.787, 23.274], [6.217, 3.54, 22.175], [7.199, 4.899, 15.235], [4.739, 7.15, 16.508], [8.033, 8.729, 17.016], [2.08, 8.788, 21.886], [9.847, 3.982, 15.511], [5.988, 7.012, 20.092], [5.541, 5.498, 17.588], [2.818, 7.532, 16.448], [9.888, 9.653, 16.454], [2.839, 5.048, 18.83], [6.07, 2.532, 15.193], [2.827, 2.172, 18.88], [1.917, 0.483, 18.444], [0.966, 0.039, 22.174], [8.804, 1.789, 23.276], [10.098, 3.544, 23.644], [10.052, 1.796, 21.69], [7.926, 2.758, 16.991], [7.658, 7.038, 23.699], [0.968, 7.039, 22.172], [8.803, 8.788, 23.274], [2.407, 7.037, 23.698], [10.052, 8.798, 21.688], [10.051, 5.297, 21.689], [10.344, 8.79, 19.656], [5.954, 8.563, 17.545], [6.061, 0.073, 20.05], [9.965, 5.966, 15.415], [2.08, 5.287, 21.885], [1.222, 8.925, 15.912], [6.217, 7.039, 22.174], [0.76, 0.023, 20.03], [6.217, 0.038, 22.173], [3.909, 7.36, 18.722], [7.33, 5.288, 21.888], [10.099, 7.044, 23.645], [5.422, 1.638, 17.712], [3.553, 1.788, 23.276], [4.802, 1.794, 21.691], [4.848, 3.543, 23.647], [4.848, 0.04, 23.646], [4.801, 5.297, 21.69], [3.876, 1.043, 14.242], [8.36, 3.431, 13.096], [5.346, 8.212, 13.281], [1.755, 2.247, 14.948], [8.067, 3.204, 15.044], [0.853, 7.103, 19.996], [1.696, 6.467, 12.914], [3.902, 3.572, 16.449], [9.289, 1.663, 14.715], [5.377, 0.363, 15.849], [1.722, 4.789, 14.396], [8.482, 7.0, 11.979], [0.744, 7.431, 14.817], [0.716, 5.769, 17.133], [1.223, 8.838, 18.076], [7.518, 0.025, 16.348], [0.19, 3.329, 13.494], [3.775, 3.479, 14.237], [1.523, -0.402, 14.316], [1.729, 3.622, 17.048]]}, "notes_on_the_results": {"known_limit": "Where our DFT code holds a lanthanide's 4f shell in the core, it uses pslibrary's PAW files with an added f projector. That projector was set by agreement with VASP, so a repeat in VASP isn't wholly independent. "}, "run_times": ["melt and quench of 2 cells with the learned potential PET-MAD, 64 runs (164 atoms): 3,313 to 5,301 s each on 4 vCPUs (AMD EPYC, Intel Xeon).", "r²SCAN relaxation in our DFT code, 128 runs (164 atoms): 157 to 1,051 s each on 16 vCPUs (AMD EPYC, Intel Xeon).", "HSE06 single point in our DFT code, 4 runs (164 atoms): 526 to 1,251 s each on 16 vCPUs (AMD EPYC, Intel Xeon)."]}